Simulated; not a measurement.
{"subject": "A step of wet etching: the B–O bond of B(OH)F–OSi(OH)₃, attacked in water by H₃PO₄, with 3 further water molecules", "context": "The cluster is a free molecule that stands for one site of borosilicate glass, with no lattice to hold it. The etchant is met in hot phosphoric acid. Clusters and etchants are crossed systematically, so this needn't be a workable etch, and one step's rate isn't a film's etch rate.", "cluster_smiles": "O[Si](O)(O)[O:2][B:1](O)F", "etchant_smiles": "[OH:3]P(O)(O)=O", "numbered_atoms": "1 is the centre, 2 leaves it, and 3 or an atom like it attacks. Protons on N, O, S and halogens are free to move, so the names are of the starting forms.", "total_charge": 0, "method": {"search": "A learned potential (OrbMol-v2), with a correction for the solvent that we fitted to DFT, searched at random for the complexes, intermediates and saddles, with protons passing directly or by way of the other molecules. It kept only paths on which the named etchant breaks the named bond, though a water may bind the centre too, and which leave the cluster's other bonds whole. So an attack by another of the molecules, on another bond or on a capping group may be faster. Most of that search ran on a quicker network that we taught to copy the potential, which then refined the lowest. All structures are closed shells, so no path by way of radicals, or of the solid's own electrons and holes, was searched.", "structures_and_vibrations": "B3LYP-D4 in PySCF, in a C-PCM continuum of water with SMD's radii (but at least 2 Å for metals), then converged the lowest candidates, followed each saddle downhill to both its ends by relaxations in short steps, and gave the vibrations, by differences of its forces. Its basis is def2-SVP on H to F, and def2-TZVP on heavier atoms without the main groups' f functions, with diffuse functions on N, chalcogens and halogens. Every structure, vibration and energy here is from DFT or beyond. ", "energies": "Final energies are single points by PySCF, in the def2-TZVPD basis with density fitting, in SMD's continuum of water at 25 °C, with SMD18's radii for Br and I and at least 2 Å for each metal. Elements past Kr have def2's scalar-relativistic core potentials, and there is no other relativity, no spin–orbit coupling and no counterpoise correction. The second continuum is C-PCM, with 1.2 times the van der Waals radii (1.32 Å for H, and at least 2.4 Å for metals) and no surface tensions. The values in a vacuum are on the same structures. There most ions with two or more negative charges don't bind their last electrons, which only the basis holds in. CCSD(T) is a composite estimate of its basis limit in a vacuum, with ωB97M-V's solvation energy added: Hartree–Fock in quadruple zeta, MP2's correlation extrapolated from triple and quadruple zeta (both by PySCF), and Psi4's DLPNO-CCSD(T) less its local MP2 in triple zeta, with its normal cut-offs, but for a tight one on pairs and looser ones on triples. The bases are jun-cc-pV(n+d)Z for H, B to F and Al to Cl, cc-pwCVnZ for the d block, and aug-cc-pwCVnZ less its highest diffuse shell for the heavier p block, with core potentials from Cu on. The d block's outer cores and the heavier p block's d shells are correlated, and other cores are frozen. On 14 small reactions of ours, the local approximation was 0.014 eV (0.6% of their mean size) from canonical CCSD(T) on average, and at most 0.04 eV (3%), and bound every complex a little too weakly.", "charges_and_bond_orders": "Charges, Wiberg's bond orders (both in intrinsic atomic orbitals) and frontier levels are ωB97M-V's in SMD. Atoms are numbered by their lines in that point's own structure, and angles are in degrees.", "free_energies": "A free energy adds to each method's energy the zero-point and thermal terms of a rigid rotor and harmonic oscillator, with Grimme's free-rotor entropy for soft modes, at 1 mol/L. Each state is the lowest arrangement that was found for it, with no symmetry number or entropy of conformers, so values are for one bond. Changes of conformer and of hydrogen bonds, the moves of protons away from an intermediate's centre or within the reactants' and products' complexes, and a metal's uptake of water are all taken to be fast.", "barriers_and_rates": "The barrier is the largest rise in free energy along the path, from the separate reactants, their complex, or any intermediate that is reached before that rise's top. B3LYP-D4, with estimated thermal terms, judges which minima off the path are so reached. But where such a minimum seemed deep enough to raise the barrier, and its way in lay within about 30 kJ/mol of that top, ωB97M-V at 25 °C settles it for all methods. Every method's barrier is along the path that is lowest by ωB97M-V, which needn't be its own lowest. Rates are Eyring's, with no tunnelling or recrossing. The continuum is that of pure water at 25 °C at every temperature, which is a rough stand-in for a hot or concentrated bath, and its own entropy is counted in the energy. Bringing molecules together costs a gas's entropy here, so a barrier from the separate reactants probably grows too fast with temperature, by roughly 15 kJ/mol in 100 K, and these rates give no reliable activation energy."}, "known_errors": "These calculations missed their check against measurements, in every method. On 31 measured rates of molecules in water, ωB97M-V's barriers are 13 kJ/mol (17%) off on average, which is over a hundredfold in rate. It orders 49 of 53 clearly different pairs of molecules' rates rightly, but its differences are about as far off as the measured ones are large. Against 19 etch rates of Si, Ge and their compounds, each taken as one site's barrier, it's 27 kJ/mol (30%) off, and orders only 16 of 21 clear pairs rightly, so it doesn't predict selectivities. Its 22 activation energies are 30 kJ/mol (51%) too low on average. No molecule tested an oxidation, fluoride's attack on Si, or any bond of Si or Ge but Si–O, and nothing tested HfO₂, ZrO₂, a low-k film or any III–V compound but AlN. For four reactions of fluoroborates, ωB97M-V's barriers are 16 kJ/mol (17%) off on average. In our own tests, three new searches in place of the one, with an earlier and less thorough way of following them up, moved 102 barriers by 4 kJ/mol (6%) on average, 13 of them by over 10, and by at most 26. Converging and vibrating the structures again in a triple-zeta basis on every atom moved 21 smaller cases' barriers by 1.2 kJ/mol (1.4%) on average, and by at most 4. The forces leave out the grid's response. Adding it, on a finer grid, moved 34 structures' free energies by 0.3 kJ/mol on average (0.4% of a typical barrier), and by at most 3.", "separate_reactants": {"about": "The zero of every level is the cluster alone at 1 mol/L, and the etchant together with its waters at 1 mol/L, each in the continuum.", "cluster": {"centre": "B2", "centre's_charge": 1.08, "centre's_neighbours": [{"atoms": "B2–O4", "group": "O(Si), which leaves", "length_ang": 1.362, "bond_order": 0.97, "charge": -0.88, "hydrogen_bonds_accepted": 0}, {"atoms": "B2–O1", "group": "OH", "length_ang": 1.352, "bond_order": 1.04, "charge": -0.75, "hydrogen_bonds_accepted": 0, "angle_from_the_leaving_atom": 126}, {"atoms": "B2–F3", "group": "F", "length_ang": 1.349, "bond_order": 0.84, "charge": -0.45, "hydrogen_bonds_accepted": 0, "angle_from_the_leaving_atom": 117}], "highest_filled_eV": -11.726, "lowest_empty_eV": 0.464}, "etchant_with_its_waters": {"molecules": "H₃PO₄ + 3 H₂O", "highest_filled_eV": -11.023, "imaginary_modes_counted_as_real_per_cm": ["14i"]}}, "mechanism": "associative: the centre takes a new group, and the bond breaks afterwards", "lowest_path_found": [{"point": "the reactants' complex", "molecules": "BSiH₄O₅F + H₃PO₄ + 3 H₂O", "free_energy_at_25_C_kJ_per_mol": {"ωB97M-V": 13.9, "PBE0-D3(BJ)": 2.6, "r²SCAN-D4": 2.0, "LC-ωPBE-D3(BJ)": 12.8, "ωB97M-V in C-PCM": 7.4}, "energy_without_thermal_terms_by_ωB97M-V_kJ_per_mol": -55.5, "centre": "B6", "centre's_charge": 1.07, "centre's_neighbours": [{"atoms": "B6–O5", "group": "O(Si), which leaves", "length_ang": 1.355, "bond_order": 0.97, "charge": -0.88, "hydrogen_bonds_accepted": 0}, {"atoms": "B6–O7", "group": "OH", "length_ang": 1.344, "bond_order": 1.08, "charge": -0.76, "hydrogen_bonds_accepted": 0, "angle_from_the_leaving_atom": 128}, {"atoms": "B6–F8", "group": "F", "length_ang": 1.36, "bond_order": 0.82, "charge": -0.46, "hydrogen_bonds_accepted": 0, "angle_from_the_leaving_atom": 116}]}, {"point": "saddle 1", "what": "Between the two ends of its descents, B6–O11 forms, H23 moves from O14 to O7 and H24 moves from O12 to O14.", "unstable_mode_per_cm": "105i", "that_mode_mostly_changes": ["B6–O11"], "free_energy_at_25_C_kJ_per_mol": {"ωB97M-V": 24.6, "PBE0-D3(BJ)": 24.6, "r²SCAN-D4": 18.5, "LC-ωPBE-D3(BJ)": 28.6, "ωB97M-V in C-PCM": 21.7}, "energy_without_thermal_terms_by_ωB97M-V_kJ_per_mol": -44.7, "centre": "B6", "centre's_charge": 0.99, "centre's_neighbours": [{"atoms": "B6–O5", "group": "O(Si), which leaves", "length_ang": 1.382, "bond_order": 0.91, "charge": -0.89, "hydrogen_bonds_accepted": 0}, {"atoms": "B6–O7", "group": "OH", "length_ang": 1.371, "bond_order": 0.98, "charge": -0.75, "hydrogen_bonds_accepted": 1, "angle_from_the_leaving_atom": 121}, {"atoms": "B6–F8", "group": "F", "length_ang": 1.366, "bond_order": 0.8, "charge": -0.47, "hydrogen_bonds_accepted": 0, "angle_from_the_leaving_atom": 118}, {"atoms": "B6–O11", "group": "O(P)", "length_ang": 2.104, "bond_order": 0.24, "charge": -0.98, "hydrogen_bonds_accepted": 0, "angle_from_the_leaving_atom": 98}], "other_changing_bonds": [{"atoms": "O12–H24", "length_ang": 1.034, "bond_order": 0.64}, {"atoms": "O14–H24", "length_ang": 1.521, "bond_order": 0.19}]}, {"point": "intermediate 1", "what": "an adduct", "molecules": "BSiH₇PO₉F + 3 H₂O", "free_energy_at_25_C_kJ_per_mol": {"ωB97M-V": -4.3, "PBE0-D3(BJ)": -8.3, "r²SCAN-D4": -11.3, "LC-ωPBE-D3(BJ)": -7.8, "ωB97M-V in C-PCM": -1.0}, "energy_without_thermal_terms_by_ωB97M-V_kJ_per_mol": -81.3, "centre": "B6", "centre's_charge": 0.96, "centre's_neighbours": [{"atoms": "B6–O5", "group": "O(Si), which leaves", "length_ang": 1.425, "bond_order": 0.83, "charge": -0.9, "hydrogen_bonds_accepted": 0}, {"atoms": "B6–O7", "group": "OH₂", "length_ang": 1.516, "bond_order": 0.65, "charge": -0.62, "hydrogen_bonds_accepted": 0, "angle_from_the_leaving_atom": 107}, {"atoms": "B6–F8", "group": "F", "length_ang": 1.404, "bond_order": 0.74, "charge": -0.5, "hydrogen_bonds_accepted": 0, "angle_from_the_leaving_atom": 113}, {"atoms": "B6–O11", "group": "O(P)", "length_ang": 1.487, "bond_order": 0.71, "charge": -0.87, "hydrogen_bonds_accepted": 0, "angle_from_the_leaving_atom": 112}]}, {"point": "saddle 2", "what": "Between the two ends of its descents, H20 moves from O16 to O5 and H28 moves from O7 to O16.", "unstable_mode_per_cm": "224i", "that_mode_mostly_changes": ["O5–H20", "O7–H28", "O16–H20"], "free_energy_at_25_C_kJ_per_mol": {"ωB97M-V": 34.7, "PBE0-D3(BJ)": 30.4, "r²SCAN-D4": 23.8, "LC-ωPBE-D3(BJ)": 31.2, "ωB97M-V in C-PCM": 38.6}, "energy_without_thermal_terms_by_ωB97M-V_kJ_per_mol": -35.9, "centre": "B6", "centre's_charge": 0.95, "centre's_neighbours": [{"atoms": "B6–O5", "group": "O(Si), which leaves", "length_ang": 1.5, "bond_order": 0.68, "charge": -0.84, "hydrogen_bonds_accepted": 1}, {"atoms": "B6–O7", "group": "OH", "length_ang": 1.439, "bond_order": 0.84, "charge": -0.78, "hydrogen_bonds_accepted": 1, "angle_from_the_leaving_atom": 106}, {"atoms": "B6–F8", "group": "F", "length_ang": 1.414, "bond_order": 0.73, "charge": -0.51, "hydrogen_bonds_accepted": 0, "angle_from_the_leaving_atom": 109}, {"atoms": "B6–O13", "group": "O(P)", "length_ang": 1.491, "bond_order": 0.71, "charge": -0.87, "hydrogen_bonds_accepted": 0, "angle_from_the_leaving_atom": 111}], "other_changing_bonds": [{"atoms": "O5–H20", "length_ang": 1.306, "bond_order": 0.31}, {"atoms": "O7–H28", "length_ang": 1.844, "bond_order": 0.07}, {"atoms": "O16–H20", "length_ang": 1.129, "bond_order": 0.5}]}, {"point": "intermediate 2", "what": "an adduct", "molecules": "BSiH₇PO₉F + 3 H₂O", "free_energy_at_25_C_kJ_per_mol": {"ωB97M-V": 22.8, "PBE0-D3(BJ)": 20.2, "r²SCAN-D4": 15.2, "LC-ωPBE-D3(BJ)": 20.2, "ωB97M-V in C-PCM": 22.3}, "energy_without_thermal_terms_by_ωB97M-V_kJ_per_mol": -46.5, "centre": "B6", "centre's_charge": 0.96, "centre's_neighbours": [{"atoms": "B6–O5", "group": "OH(Si), which leaves", "length_ang": 1.554, "bond_order": 0.59, "charge": -0.75, "hydrogen_bonds_accepted": 0}, {"atoms": "B6–O7", "group": "OH", "length_ang": 1.414, "bond_order": 0.9, "charge": -0.8, "hydrogen_bonds_accepted": 0, "angle_from_the_leaving_atom": 105}, {"atoms": "B6–F8", "group": "F", "length_ang": 1.408, "bond_order": 0.73, "charge": -0.5, "hydrogen_bonds_accepted": 0, "angle_from_the_leaving_atom": 106}, {"atoms": "B6–O13", "group": "O(P)", "length_ang": 1.475, "bond_order": 0.73, "charge": -0.87, "hydrogen_bonds_accepted": 0, "angle_from_the_leaving_atom": 109}]}, {"point": "saddle 3", "what": "Between the two ends of its descents, B6–O5 breaks.", "unstable_mode_per_cm": "123i", "that_mode_mostly_changes": ["O5–B6"], "free_energy_at_25_C_kJ_per_mol": {"ωB97M-V": 42.4, "PBE0-D3(BJ)": 39.3, "r²SCAN-D4": 33.0, "LC-ωPBE-D3(BJ)": 44.8, "ωB97M-V in C-PCM": 47.8}, "energy_without_thermal_terms_by_ωB97M-V_kJ_per_mol": -37.8, "centre": "B6", "centre's_charge": 1.01, "centre's_neighbours": [{"atoms": "B6–O5", "group": "OH(Si), which leaves", "length_ang": 2.081, "bond_order": 0.23, "charge": -0.84, "hydrogen_bonds_accepted": 0}, {"atoms": "B6–O7", "group": "OH", "length_ang": 1.366, "bond_order": 1.0, "charge": -0.76, "hydrogen_bonds_accepted": 0, "angle_from_the_leaving_atom": 99}, {"atoms": "B6–F8", "group": "F", "length_ang": 1.357, "bond_order": 0.82, "charge": -0.46, "hydrogen_bonds_accepted": 0, "angle_from_the_leaving_atom": 97}, {"atoms": "B6–O13", "group": "O(P)", "length_ang": 1.4, "bond_order": 0.87, "charge": -0.85, "hydrogen_bonds_accepted": 0, "angle_from_the_leaving_atom": 98}]}, {"point": "the products' complex", "molecules": "BH₄PO₆F⁻ + SiH₄O₄ + H₃O⁺ + H₂O", "free_energy_at_25_C_kJ_per_mol": {"ωB97M-V": 24.2, "PBE0-D3(BJ)": 15.8, "r²SCAN-D4": 13.3, "LC-ωPBE-D3(BJ)": 19.6, "ωB97M-V in C-PCM": 25.6}, "energy_without_thermal_terms_by_ωB97M-V_kJ_per_mol": -56.0, "centre": "B6", "centre's_charge": 0.97, "centre's_neighbours": [{"atoms": "B6–O5", "group": "OH(Si), which leaves", "length_ang": 3.685, "bond_order": 0, "charge": -0.93, "hydrogen_bonds_accepted": 0}, {"atoms": "B6–O7", "group": "OH", "length_ang": 1.463, "bond_order": 0.77, "charge": -0.74, "hydrogen_bonds_accepted": 2}, {"atoms": "B6–F8", "group": "F", "length_ang": 1.409, "bond_order": 0.74, "charge": -0.51, "hydrogen_bonds_accepted": 0}, {"atoms": "B6–O13", "group": "O(P)", "length_ang": 1.532, "bond_order": 0.66, "charge": -0.88, "hydrogen_bonds_accepted": 0}, {"atoms": "B6–O16", "group": "OH", "length_ang": 1.444, "bond_order": 0.81, "charge": -0.76, "hydrogen_bonds_accepted": 1}]}], "barrier": {"at_25_C_kJ_per_mol": {"ωB97M-V": 46.8, "PBE0-D3(BJ)": 47.7, "r²SCAN-D4": 44.3, "LC-ωPBE-D3(BJ)": 52.6, "ωB97M-V in C-PCM": 50.7}, "range_over_the_methods_kJ_per_mol": 8.3, "that_range_as_percent_of_ωB97M-V's_barrier": 18, "by_ωB97M-V_it_runs": "from intermediate 1 to saddle 3", "its_parts_by_ωB97M-V_kJ_per_mol": {"energy_in_a_vacuum": 51.9, "the_continuum": -8.4, "zero_point_energy": 0.2, "thermal_enthalpy": -2.5, "minus_T_times_entropy": 5.6}, "the_same_rise_by_the_structures'_B3LYP-D4_kJ_per_mol": 47.5}, "rates": [{"celsius": 25, "barrier_by_ωB97M-V_kJ_per_mol": 46.8, "log10_of_the_rate_per_second_with_1_mol_per_L_of_etchant": {"ωB97M-V": 4.6, "PBE0-D3(BJ)": 4.4, "r²SCAN-D4": 5.0, "LC-ωPBE-D3(BJ)": 3.6, "ωB97M-V in C-PCM": 3.9}, "log10_of_the_dilute_rate_constant_from_the_separate_reactants_by_ωB97M-V_L_per_mol_s": 5.4}, {"celsius": 80, "barrier_by_ωB97M-V_kJ_per_mol": 55.4, "log10_of_the_rate_per_second_with_1_mol_per_L_of_etchant": {"ωB97M-V": 4.7, "PBE0-D3(BJ)": 5.1, "r²SCAN-D4": 6.1, "LC-ωPBE-D3(BJ)": 4.3, "ωB97M-V in C-PCM": 3.9}}, {"celsius": 160, "barrier_by_ωB97M-V_kJ_per_mol": 74.4, "log10_of_the_rate_per_second_with_1_mol_per_L_of_etchant": {"ωB97M-V": 4.0, "PBE0-D3(BJ)": 4.4, "r²SCAN-D4": 5.1, "LC-ωPBE-D3(BJ)": 3.7, "ωB97M-V in C-PCM": 3.3}}], "another_path": {"mechanism": "associative: the centre takes a new group, and the bond breaks afterwards", "points": ["the reactants' complex", {"point": "saddle 4", "what": "Between the two ends of its descents, B6–O11 forms.", "unstable_mode_per_cm": "184i", "that_mode_mostly_changes": ["B6–O11"], "free_energy_at_25_C_kJ_per_mol": {"ωB97M-V": 20.6, "PBE0-D3(BJ)": 17.7, "r²SCAN-D4": 11.4, "LC-ωPBE-D3(BJ)": 23.4, "ωB97M-V in C-PCM": 13.9}, "energy_without_thermal_terms_by_ωB97M-V_kJ_per_mol": -50.4, "centre": "B6", "centre's_charge": 0.99, "centre's_neighbours": [{"atoms": "B6–O5", "group": "O(Si), which leaves", "length_ang": 1.379, "bond_order": 0.92, "charge": -0.88, "hydrogen_bonds_accepted": 0}, {"atoms": "B6–O7", "group": "OH", "length_ang": 1.383, "bond_order": 0.95, "charge": -0.72, "hydrogen_bonds_accepted": 1, "angle_from_the_leaving_atom": 117}, {"atoms": "B6–F8", "group": "F", "length_ang": 1.37, "bond_order": 0.8, "charge": -0.47, "hydrogen_bonds_accepted": 0, "angle_from_the_leaving_atom": 118}, {"atoms": "B6–O11", "group": "O(P)", "length_ang": 2.038, "bond_order": 0.27, "charge": -0.95, "hydrogen_bonds_accepted": 1, "angle_from_the_leaving_atom": 100}]}, {"point": "intermediate 3", "what": "an adduct", "molecules": "BSiH₇PO₉F + 3 H₂O", "free_energy_at_25_C_kJ_per_mol": {"ωB97M-V": 0.2, "PBE0-D3(BJ)": -5.4, "r²SCAN-D4": -9.1, "LC-ωPBE-D3(BJ)": -3.8, "ωB97M-V in C-PCM": -2.9}, "energy_without_thermal_terms_by_ωB97M-V_kJ_per_mol": -72.5, "centre": "B6", "centre's_charge": 0.95, "centre's_neighbours": [{"atoms": "B6–O5", "group": "O(Si), which leaves", "length_ang": 1.438, "bond_order": 0.81, "charge": -0.91, "hydrogen_bonds_accepted": 0}, {"atoms": "B6–O7", "group": "OH", "length_ang": 1.443, "bond_order": 0.82, "charge": -0.76, "hydrogen_bonds_accepted": 1, "angle_from_the_leaving_atom": 113}, {"atoms": "B6–F8", "group": "F", "length_ang": 1.412, "bond_order": 0.72, "charge": -0.52, "hydrogen_bonds_accepted": 0, "angle_from_the_leaving_atom": 112}, {"atoms": "B6–O11", "group": "O(P)", "length_ang": 1.557, "bond_order": 0.61, "charge": -0.87, "hydrogen_bonds_accepted": 0, "angle_from_the_leaving_atom": 109}]}, {"point": "saddle 5", "what": "Between the two ends of its descents, B6–O5 breaks, H24 moves from O13 to O16 and H27 moves from O15 to O5.", "unstable_mode_per_cm": "123i", "that_mode_mostly_changes": ["O5–B6"], "free_energy_at_25_C_kJ_per_mol": {"ωB97M-V": 44.5, "PBE0-D3(BJ)": 42.6, "r²SCAN-D4": 35.6, "LC-ωPBE-D3(BJ)": 47.8, "ωB97M-V in C-PCM": 43.1}, "energy_without_thermal_terms_by_ωB97M-V_kJ_per_mol": -25.0, "centre": "B6", "centre's_charge": 1.01, "centre's_neighbours": [{"atoms": "B6–O5", "group": "OH(Si), which leaves", "length_ang": 2.117, "bond_order": 0.21, "charge": -0.87, "hydrogen_bonds_accepted": 0}, {"atoms": "B6–O7", "group": "OH", "length_ang": 1.36, "bond_order": 1.01, "charge": -0.74, "hydrogen_bonds_accepted": 0, "angle_from_the_leaving_atom": 99}, {"atoms": "B6–F8", "group": "F", "length_ang": 1.353, "bond_order": 0.82, "charge": -0.45, "hydrogen_bonds_accepted": 0, "angle_from_the_leaving_atom": 96}, {"atoms": "B6–O11", "group": "O(P)", "length_ang": 1.405, "bond_order": 0.85, "charge": -0.84, "hydrogen_bonds_accepted": 0, "angle_from_the_leaving_atom": 98}], "other_changing_bonds": [{"atoms": "O13–H24", "length_ang": 1.076, "bond_order": 0.56}, {"atoms": "O16–H24", "length_ang": 1.393, "bond_order": 0.27}]}, "the products' complex"], "barrier_at_25_C_kJ_per_mol": {"ωB97M-V": 48.8, "PBE0-D3(BJ)": 50.9, "r²SCAN-D4": 46.8, "LC-ωPBE-D3(BJ)": 55.7, "ωB97M-V in C-PCM": 46.0}}, "net_reaction": {"about": "That bond's reaction with the neutral reagent, between separate molecules in the continuum with no explicit water, each at 1 mol/L but for water, which is pure. Against eight measured equilibria, ωB97M-V's net reactions are 28 kJ/mol (109%) too favourable for the four in which HF replaces a borate's OH, and 6 (47%) off on average for the rest.", "smiles": "O=P(O)(O)O + OB(F)O[Si](O)(O)O >> O=P(O)(O)OB(O)F + O[Si](O)(O)O", "free_energy_at_25_C_kJ_per_mol": {"ωB97M-V": 7.8, "PBE0-D3(BJ)": 7.7, "r²SCAN-D4": 7.3, "LC-ωPBE-D3(BJ)": 8.1, "CCSD(T)": 7.9, "ωB97M-V in C-PCM": 10.1}, "energy_without_thermal_terms_by_ωB97M-V_kJ_per_mol": 10.2}, "other_saddles_or_held_points": {"about": "These are the structures' own B3LYP-D4 energies, with no thermal terms, above the reactants' complex. None is on the paths above.", "list": [{"between": ["intermediate 3", "intermediate 1"], "is_a_saddle": true, "energy_kJ_per_mol": -9.5, "changing_bonds_ang": ["O–H 1.25", "O–H 1.17"]}]}, "starts_in_the_search": 9737, "series": ["B–OSi(OH)₃, with OH or F on the centre, in which what changes is the number of F groups on the centre", "B(OH)F–OSi(OH)₃ with each etchant"], "structures_ang": {"the separate cluster": ["O 2.214 0.221 0.915", "B 1.408 1.236 0.529", "F 1.891 2.487 0.670", "O 0.155 1.106 0.010", "Si -0.837 -0.156 -0.343", "O -2.262 -0.012 0.423", "O 0.053 -1.451 0.114", "O -1.266 -0.151 -1.909", "H 1.799 -0.653 0.785", "H -2.289 -0.008 1.391", "H -0.277 -2.356 0.008", "H -0.589 -0.264 -2.593"], "the reactants' complex": ["O 0.853 -2.098 1.052", "Si 1.198 -1.784 -0.495", "O 0.004 -0.971 -1.273", "O 1.472 -3.256 -1.144", "O 2.524 -0.862 -0.692", "B 3.329 0.180 -0.369", "O 2.994 1.314 0.269", "F 4.631 0.065 -0.741", "O -1.962 2.251 0.117", "P -0.457 2.337 -0.243", "O 0.461 1.872 0.843", "O -0.173 1.601 -1.601", "O -0.322 3.870 -0.600", "O -2.537 -1.725 -0.933", "O -2.713 0.096 1.165", "O -0.297 -0.151 2.457", "H 0.446 -1.391 1.624", "H -0.934 -1.298 -1.190", "H 1.763 -3.315 -2.066", "H 2.032 1.451 0.485", "H -2.293 1.347 0.547", "H -2.676 -2.664 -0.726", "H 0.566 4.151 -0.884", "H -0.066 0.599 -1.511", "H -3.121 -1.540 -1.687", "H -1.943 -0.118 1.744", "H -2.707 -0.590 0.458", "H 0.026 0.662 1.993", "H -0.098 -0.034 3.399"], "saddle 1": ["O -2.408 1.426 -1.151", "Si -2.437 0.196 -0.097", "O -4.005 0.058 0.333", "O -1.858 -1.197 -0.784", "O -1.527 0.380 1.228", "B -0.366 0.978 1.678", "O 0.490 0.319 2.523", "F -0.345 2.341 1.764", "O 0.743 -1.551 -0.614", "P 1.431 -0.138 -0.832", "O 0.686 0.955 -0.144", "O 2.901 -0.352 -0.376", "O 1.553 0.102 -2.377", "O 3.211 0.262 2.082", "O -0.606 1.337 -3.246", "O 0.444 -2.346 2.131", "H -1.739 1.423 -1.876", "H -4.238 -0.522 1.074", "H -2.284 -1.539 -1.586", "H 0.747 0.563 -2.771", "H -0.254 -1.518 -0.727", "H -1.032 0.897 -4.001", "H 2.270 0.412 2.340", "H 3.080 -0.111 0.614", "H 3.653 1.119 2.190", "H 0.413 -0.670 2.464", "H -0.399 2.233 -3.561", "H 1.204 -2.788 2.538", "H 0.672 -2.268 1.184"], "intermediate 1": ["O -1.478 -1.651 -0.888", "Si -2.357 -0.292 -0.510", "O -2.478 0.680 -1.806", "O -3.903 -0.648 -0.130", "O -1.600 0.340 0.766", "B -0.413 1.100 0.972", "O 0.168 0.683 2.308", "F -0.653 2.481 1.055", "O 1.067 -1.566 -0.269", "P 1.671 -0.120 -0.507", "O 0.578 0.914 -0.122", "O 2.957 -0.006 0.224", "O 1.883 0.082 -2.048", "O 2.630 1.339 2.569", "O -0.257 0.800 -3.416", "O 0.312 -1.884 2.472", "H -1.736 -2.184 -1.656", "H -1.694 0.758 -2.401", "H -4.088 -1.089 0.713", "H 1.065 0.332 -2.582", "H 0.116 -1.683 -0.577", "H -0.390 0.244 -4.202", "H 2.902 0.913 1.717", "H 2.822 2.284 2.462", "H 1.120 1.028 2.479", "H 0.195 -0.330 2.443", "H -0.123 1.698 -3.762", "H 0.978 -2.193 3.106", "H 0.706 -2.030 1.588"], "saddle 2": ["O 0.086 -2.383 2.837", "Si -0.474 -1.306 1.752", "O -0.868 0.008 2.624", "O -1.704 -1.966 0.914", "O 0.667 -0.889 0.618", "B 1.840 0.039 0.723", "O 2.670 -0.220 -0.424", "F 2.503 -0.193 1.951", "O 0.506 3.739 0.350", "P 0.215 2.205 0.087", "O -1.126 1.874 0.658", "O 0.324 2.019 -1.455", "O 1.384 1.458 0.781", "O -1.000 0.198 -2.617", "O -2.766 0.065 -0.555", "O 0.935 -1.751 -1.618", "H 0.277 -3.290 2.558", "H -1.036 0.812 2.074", "H -2.199 -1.339 0.328", "H 0.676 -1.454 -0.560", "H 1.375 4.059 0.052", "H 3.269 0.514 -0.620", "H 1.085 -2.713 -1.676", "H -0.463 -0.610 -2.539", "H -1.754 0.063 -1.991", "H -2.314 0.827 -0.115", "H -3.713 0.271 -0.565", "H 1.820 -1.298 -1.654", "H -0.216 1.259 -1.918"], "intermediate 2": ["O 0.156 -2.415 2.740", "Si -0.430 -1.320 1.703", "O -0.817 -0.019 2.577", "O -1.600 -1.954 0.783", "O 0.764 -0.829 0.590", "B 1.920 0.193 0.768", "O 2.783 -0.020 -0.332", "F 2.485 -0.077 2.029", "O 0.411 3.808 0.418", "P 0.178 2.270 0.134", "O -1.153 1.880 0.691", "O 0.316 2.094 -1.402", "O 1.359 1.554 0.849", "O -0.816 0.173 -2.545", "O -2.730 0.063 -0.602", "O 0.739 -1.980 -1.672", "H 0.311 -3.329 2.459", "H -1.024 0.790 2.043", "H -2.116 -1.314 0.222", "H 0.772 -1.305 -0.331", "H 1.267 4.166 0.123", "H 3.307 0.766 -0.538", "H 0.344 -2.868 -1.659", "H -0.276 -0.628 -2.369", "H -1.624 0.055 -1.990", "H -2.321 0.837 -0.143", "H -3.685 0.225 -0.630", "H 1.631 -2.088 -2.042", "H -0.150 1.273 -1.873"], "saddle 3": ["O -0.179 -2.853 2.490", "Si -0.537 -1.534 1.597", "O -0.823 -0.271 2.586", "O -1.825 -1.999 0.711", "O 0.699 -1.091 0.596", "B 2.206 0.338 0.731", "O 2.694 0.244 -0.541", "F 2.913 -0.275 1.713", "O 0.577 3.740 0.796", "P 0.312 2.231 0.361", "O -1.037 1.863 0.903", "O 0.562 2.048 -1.117", "O 1.427 1.416 1.167", "O -0.745 0.296 -2.367", "O -2.618 0.285 -0.602", "O 0.632 -1.919 -1.979", "H 0.614 -2.844 3.045", "H -0.932 0.595 2.119", "H -2.257 -1.281 0.193", "H 0.721 -1.473 -0.317", "H 1.408 4.121 0.461", "H 2.193 0.824 -1.146", "H 0.190 -2.755 -2.199", "H -0.239 -0.572 -2.283", "H -1.573 0.223 -1.777", "H -2.182 0.973 -0.033", "H -3.519 0.592 -0.788", "H 1.494 -1.948 -2.428", "H -0.172 1.026 -1.892"], "the products' complex": ["O 1.510 1.323 1.095", "Si 2.146 -0.105 0.576", "O 1.024 -1.294 0.782", "O 3.422 -0.302 1.565", "O 2.619 -0.073 -0.981", "B -0.647 -1.140 -2.313", "O 0.384 -0.127 -2.542", "F -1.112 -1.681 -3.528", "O -3.169 1.657 -1.391", "P -2.044 0.737 -0.760", "O -0.674 1.534 -0.830", "O -2.457 0.470 0.643", "O -1.879 -0.487 -1.677", "O 0.235 1.155 3.602", "O -0.986 -0.718 2.344", "O -0.112 -2.145 -1.424", "H 0.726 1.624 0.595", "H 0.599 -1.671 -0.051", "H 3.954 -1.109 1.501", "H 0.420 0.156 -3.467", "H -0.204 -1.034 1.777", "H -0.117 1.168 -1.581", "H -1.615 -0.251 1.677", "H 0.780 1.404 2.822", "H -0.295 1.941 3.811", "H -3.045 1.876 -2.332", "H -0.592 0.025 2.935", "H -0.777 -2.808 -1.186", "H 1.906 -0.126 -1.665"], "saddle 4": ["O 0.315 -3.005 0.236", "Si 0.947 -2.094 -0.943", "O -0.213 -1.413 -1.907", "O 1.903 -3.115 -1.776", "O 1.780 -0.797 -0.430", "B 1.874 0.006 0.688", "O 2.611 1.169 0.562", "F 1.837 -0.588 1.921", "O -2.323 1.740 0.426", "P -0.849 1.590 -0.054", "O -0.047 0.672 0.828", "O -0.829 1.106 -1.550", "O -0.365 3.068 -0.094", "O 1.986 3.279 -1.082", "O -3.578 -0.446 0.876", "O -1.279 -1.541 1.854", "H -0.297 -2.563 0.882", "H -0.890 -1.972 -2.318", "H 2.365 -2.796 -2.566", "H 2.764 1.615 1.409", "H -2.846 0.871 0.608", "H 2.351 2.482 -0.632", "H 0.559 3.205 -0.526", "H -0.632 0.132 -1.701", "H 2.008 3.077 -2.031", "H -4.276 -0.339 1.541", "H -2.868 -0.977 1.315", "H -1.177 -1.686 2.807", "H -0.829 -0.683 1.659"], "intermediate 3": ["O -1.114 -1.435 -0.481", "Si -2.141 -0.245 0.045", "O -2.254 0.920 -1.089", "O -3.675 -0.785 0.222", "O -1.578 0.231 1.478", "B -0.425 0.950 1.948", "O 0.223 0.297 3.060", "F -0.750 2.274 2.319", "O 1.360 -1.193 0.243", "P 1.712 0.328 0.183", "O 0.559 1.149 0.758", "O 3.051 0.522 0.910", "O 1.981 0.785 -1.272", "O 2.839 0.733 3.388", "O -0.076 0.807 -2.790", "O -0.807 -1.795 -3.145", "H -1.088 -1.651 -1.449", "H -1.495 1.028 -1.707", "H -3.883 -1.351 0.980", "H 1.173 0.799 -1.910", "H 0.400 -1.396 -0.027", "H -0.279 -0.112 -3.094", "H 3.020 0.626 1.966", "H 3.024 1.634 3.697", "H 1.847 0.628 3.422", "H 0.112 -0.663 3.023", "H -0.008 1.358 -3.586", "H -0.145 -2.460 -3.395", "H -1.584 -1.985 -3.696"], "saddle 5": ["O -2.042 0.139 -1.400", "Si -0.630 0.612 -2.065", "O -0.259 2.185 -1.761", "O -0.770 0.458 -3.683", "O 0.616 -0.258 -1.465", "B 0.601 -2.341 -1.087", "O 1.917 -2.509 -0.786", "F 0.194 -2.706 -2.325", "O -1.264 -2.826 2.179", "P -0.458 -1.754 1.340", "O -0.420 -2.354 -0.122", "O 0.894 -1.448 1.867", "O -1.449 -0.567 1.248", "O 0.673 2.859 0.764", "O 2.184 0.563 0.425", "O -1.014 1.569 2.404", "H -2.010 -0.109 -0.452", "H -0.841 2.876 -2.114", "H -1.198 -0.330 -4.051", "H 2.121 -2.320 0.146", "H -0.787 -3.657 2.354", "H 0.328 2.767 -0.153", "H 1.805 1.431 0.685", "H -1.231 0.344 1.777", "H 0.900 3.794 0.882", "H 1.825 -0.083 1.073", "H 1.261 0.133 -0.782", "H -0.567 1.432 3.255", "H -0.382 2.102 1.847"]}, "run_times": ["search by a learned potential (OrbMol-v2) plus a model of solvation (29 atoms): 907 s on 32 vCPUs (AMD EPYC).", "convergence of saddles, with the descents to their ends, by B3LYP-D4 in C-PCM water, in PySCF, 7 runs (29 atoms): 477 to 4,526 s each on 16 vCPUs (AMD EPYC, Intel Xeon).", "relaxation of the lowest candidates by B3LYP-D4 in C-PCM water, in PySCF, 7 runs (29 atoms): 412 to 684 s each on 16 vCPUs (AMD EPYC, Intel Xeon).", "vibrations by B3LYP-D4 in C-PCM water, in PySCF, 12 runs (29 atoms): 681 to 1,099 s each on 32 vCPUs (AMD EPYC, Intel Xeon).", "def2-TZVPD single points in PySCF, in four functionals in SMD water, and in ωB97M-V also in C-PCM and a vacuum, 12 runs (29 atoms): 763 to 1,118 s each on 8 vCPUs (AMD EPYC, Intel Xeon).", "search by a learned potential (OrbMol-v2) plus a model of solvation, 4 runs (11 to 17 atoms): 67 to 428 s each on 16 vCPUs (AMD EPYC, Intel Xeon).", "relaxation of the lowest candidates by B3LYP-D4 in C-PCM water, in PySCF, 6 runs (8 to 17 atoms): 57 to 276 s each on 4 vCPUs (AMD EPYC, Intel Xeon).", "vibrations by B3LYP-D4 in C-PCM water, in PySCF, 4 runs (8 to 12 atoms): 62 to 260 s each on 4 vCPUs (AMD EPYC).", "vibrations by B3LYP-D4 in C-PCM water, in PySCF, 2 runs (17 atoms): 212 to 213 s each on 16 vCPUs (AMD EPYC).", "def2-TZVPD single points in PySCF, in four functionals in SMD water, and in ωB97M-V also in C-PCM and a vacuum, 6 runs (8 to 17 atoms): 118 to 293 s each on 4 vCPUs (AMD EPYC, Intel Xeon).", "search by a learned potential (OrbMol-v2) plus a model of solvation, 2 runs (8 to 9 atoms): 161 to 208 s each on 4 vCPUs (AMD EPYC)."]}